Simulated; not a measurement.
{"formula": "BaTl2", "space_group": "P6_3/mmc", "property": "Seebeck coefficient against doping and temperature", "of": {"carriers": "electrons"}, "method": {"name": "Boltzmann equation at a constant relaxation time, on r²SCAN's bands with spin–orbit coupling", "program": "The DFT code and BoltzTraP2 26.3.1", "known_error": "In our tests on six undoped semimetals at 300 K, it had the wrong sign in four, and missed the measured coefficients by 9 to 177 μV/K. In later tests with the DFT code on ScAs and WSi₂, whose bands overlap by over 1 eV, it had the right signs, and missed their small coefficients by up to 7 μV/K. Our only test on a doped crystal whose bands overlap by over 0.1 eV in r²SCAN was Cu₃SbSe₄, which is really a semiconductor, and there it missed measured coefficients by up to 340 μV/K. Our checks add no k-points between the lines that a note describes, so a value can occasionally be off by several times what they show, above all where many bands cross near an edge, as in a supercell."}, "notes": ["Each mass is that of one parabolic band with as many electrons and the same conductivity or Seebeck coefficient. Those are of the electrons alone, and count the undoped crystal's own among them.", "The values without an axis are for grains of all orientations side by side.", "While one sign of carrier conducts, the coefficient depends on how the relaxation time changes with energy, and not on its length. The second set of values has scattering in proportion to the density of states, which in doped crystals missed measurements by more, nearly always falling short, and sometimes had the wrong sign. Among undoped semimetals it had the measured sign in CoSi, NbP, NbAs, TaAs and ScAs, but on r²SCAN's bands not in Fe₂VAl.", "Doping only moves the Fermi level in the static crystal's bands, which is crude at 10²¹ per cm³. Phonon drag and polarons are left out, and whether the crystal can be so doped or so heated isn't calculated."], "caution": "Some of these results are doubtful; see the notes after them.", "structure": {"cell": {"a": 5.288, "c": 8.579}, "sites": [["Ba", "2b", 0, 0, 0.25], ["Tl", "4f", "1/3", "2/3", 0.0463]], "relaxed_in": "r²SCAN", "starting_structure": "a calculated one from the Materials Project"}, "values": {"net_doping_per_cm3": [1e+18, 1e+19, 1e+20, 1e+21], "seebeck_coefficient_microvolt_per_K": {"300 K": [-7, -9, -27, -50], "600 K": [-28, -29, -44, -76], "900 K": [-38, -39, -48, -83]}, "seebeck_coefficient_with_scattering_by_density_of_states_microvolt_per_K": {"300 K": [23, 23, 20, 10], "600 K": [24, 24, 25, 12], "900 K": [19, 19, 21, 12]}, "seebeck_coefficient_by_axis_microvolt_per_K": {"a": {"300 K": [7, 6, -9, -52], "600 K": [-13, -14, -27, -72], "900 K": [-27, -28, -36, -76]}, "c": {"300 K": [null, null, -72, -47], "600 K": [-71, -73, -88, -82], "900 K": [-65, -66, -79, -98]}}, "conductivity_over_relaxation_time_1e18_per_ohm_m_s": {"300 K": [33, 33, 35, 87], "600 K": [41, 41, 43, 80], "900 K": [49, 49, 50, 78]}, "conductivity_over_relaxation_time_by_axis_1e18_per_ohm_m_s": {"a": {"300 K": [39, 38, 38, 83], "600 K": [46, 46, 46, 78], "900 K": [53, 53, 54, 77]}, "c": {"300 K": [23, 24, 29, 93], "600 K": [31, 31, 35, 83], "900 K": [40, 40, 43, 79]}}, "undoped_seebeck_coefficient_microvolt_per_K": {"300 K": -7, "600 K": -27, "900 K": -37}, "undoped_seebeck_coefficient_with_scattering_by_density_of_states_microvolt_per_K": {"300 K": 23, "600 K": 24, "900 K": 19}, "undoped_seebeck_coefficient_by_axis_microvolt_per_K": {"a": {"300 K": 7, "600 K": -13, "900 K": -27}, "c": {"300 K": null, "600 K": -71, "900 K": -64}}, "undoped_conductivity_over_relaxation_time_1e18_per_ohm_m_s": {"300 K": 33, "600 K": 41, "900 K": 49}, "undoped_conductivity_over_relaxation_time_by_axis_1e18_per_ohm_m_s": {"a": {"300 K": 39, "600 K": 46, "900 K": 53}, "c": {"300 K": 23, "600 K": 31, "900 K": 40}}, "undoped_carriers_of_each_sign_per_cm3": {"300 K": 1e+20, "600 K": 1.7e+20, "900 K": 2.7e+20}, "fermi_level_above_the_conduction_band_bottom_eV": {"300 K": [0.28, 0.28, 0.3, 0.43], "600 K": [0.26, 0.26, 0.28, 0.41], "900 K": [0.24, 0.24, 0.26, 0.39]}, "conductivity_mass_in_electron_masses": {"300 K": [0.17, 0.17, 0.19, 0.33], "600 K": [0.23, 0.23, 0.25, 0.37], "900 K": [0.31, 0.31, 0.32, 0.43]}, "seebeck_mass_in_electron_masses": {"300 K": [0.72, 0.75, 0.97, 1.7], "600 K": [1.0, 1.0, 1.1, 1.6], "900 K": [1.2, 1.2, 1.3, 1.5]}, "highest_power_factor_over_relaxation_time_1e10_W_per_m_K2_s": {"300 K": 24, "600 K": 46, "900 K": 54}, "doping_at_that_power_factor_per_cm3": {"300 K": 7e+20, "600 K": 1e+21, "900 K": 1e+21}, "seebeck_coefficient_at_that_power_factor_microvolt_per_K": {"300 K": -58, "600 K": -76, "900 K": -83}, "overlap_of_these_bands_eV": 0.35}, "ground_state": {"method": "r²SCAN", "program": "dft", "energy_above_hull_meV_per_atom": 0, "magnetic_order": "none"}, "notes_on_the_results": {"notes": ["The undoped crystal's own electrons and holes change the coefficient by 10 μV/K or more up to 10²⁰ per cm³ at 300 K, up to 10²¹ at 600 K and up to 10²¹ at 900 K, and the second set's often at heavier doping and lower temperature too. Those values hang on the overlap, and on giving electrons and holes the same relaxation time. r²SCAN can close a real gap. HSE06 gives these bands no gap.", "The bands have an overlap of 0.35 eV, against an overlap of 0.72 eV without spin–orbit coupling. A narrow gap or an overlap can change much with the method, and these results with it.", "Within 0.3 eV of their bottom, the conduction bands have minima at a point near k = (0, 0, 0.46) (2 valleys) and at a point near k = (0.33, 0, 0.29) (12 valleys, 0.27 eV higher). Here k is in the reciprocal axes of the conventional cell. Valleys with a barrier of under 15 meV between them count as one. Where two bands cross, the interpolation can make the crossing look like a valley.", "The sums count the calculated bands' states within 1.2 eV of the band edges, with BoltzTraP2's limit on the Fermi function's argument (fd._FD_XMAX) set to 60. For the second set, our script finds the mean squared velocity at each energy in bins of 0.005 meV, on up to eight randomly shifted k-meshes.", "BoltzTraP2 interpolated the bands from 1,081 k-points that symmetry leaves distinct, and misses further points in and around the overlap by about 2 meV. The crystal's lattice planes lie up to 8.6 Å apart, so each k-point near a band edge was put on a line of 20 across the zone, at right angles to those planes. As a check, the sums were repeated with lines of half as many, and with a Fourier series that is smoother from one line to the next, and on a coarser mesh of the interpolated bands, each time with other random shifts. That changes the given tables of Seebeck coefficients and conductivities by 5% or less, with a coefficient's size taken as at least 86 μV/K and at most 500. Any that it changes by over 5%, or doesn't give, is null, as is an axis's coefficient wherever its conductivity is. So is any mass or power factor that rests on one, or itself changes by over 10%, or whose best doping isn't settled.", "If the real crystal has a gap, even HSE06 may leave it too narrow or closed, since the structure was relaxed without one, which can move the bonds that set it.", "The undoped values hang on the overlap, and the coefficient above all on the assumption that electrons and holes have the same relaxation time. At 300, 600 and 900 K the two sets disagree even in its sign, so the bands alone don't settle it.", "The highest power factor is sought among the dopings of 10¹⁷ to 10²¹ per cm³ that give the coefficient the carriers' own sign, and leave the Fermi level within 0.5 eV of the overlap. At 600 and 900 K it is still rising at one of those limits. At 300, 600 and 900 K its coefficient is under 100 μV/K in size, so the carriers' own conduction of heat would leave a poor thermoelectric.", "The remaining notes are on the crystal's structure and ground state.", "Spin–orbit coupling takes the ground state's density of states at the Fermi level from 0.12 to 0.09 per eV per atom."]}, "run_times": {"this_property": ["r²SCAN+SOC single point with band energies, 4 runs (6 atoms, 320 k-points): from 9 s (bands at 24 k-points) to 26 s (bands at 250 k-points) on 16 vCPUs (AMD EPYC), summing to 78 s.", "r²SCAN+SOC single point with band energies, 3 runs (6 atoms, 320 k-points, bands at 171 k-points): 89 s to 2.8 min each on 4 vCPUs (Intel Xeon), summing to 7.0 min.", "BoltzTraP2, band interpolation and Boltzmann transport, 4 runs (6 atoms, 8 bands): from 39 s to 90 s (both of those: 1,081 irreducible k-points) on 4 vCPUs (AMD EPYC), summing to 4.6 min.", "BoltzTraP2, band interpolation and search for valleys (6 atoms, 8 bands, 574 irreducible k-points): 20 s on 4 vCPUs (AMD EPYC).", "Together these used 69 vCPU-minutes."]}}